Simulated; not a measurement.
{"property": "core-level binding energies and their shifts (XPS)", "surface": "hydroxylated monoclinic HfO₂(-111), with 2.3 terminal OH and 2.3 bridging OH per nm²", "species": "HBr (hydrogen bromide), adsorbed whole. Its Br is bonded to 1 Hf of the surface. It donates 1 hydrogen bond.", "structure_from": "r²SCAN+rVV10 in our DFT code relaxed it, after a search with a learned potential. It's the lowest structure found in which the adsorbate stays whole, but the search also met a lower product of a reaction. In that functional it lies at -0.62 eV from the clean slab and the free adsorbate.", "series": ["Core levels after adsorption of the hydrides of Ge, As, Se and Br on hydroxylated monoclinic HfO₂(-111), with 2.3 terminal OH and 2.3 bridging OH per nm², changing the element", "Core levels after adsorption of the hydrogen halides on hydroxylated monoclinic HfO₂(-111), with 2.3 terminal OH and 2.3 bridging OH per nm², changing the halogen", "Core levels after adsorption of HBr on hydroxylated crystalline oxides, changing the oxide", "Core levels after adsorption of HBr on hydroxylated HfO₂, changing its form and face", "Core levels after adsorption of HBr on the metals, nitrides and oxides that meet in selective deposition, changing the surface", "Core levels after adsorption of HBr on monoclinic HfO₂(-111), changing how the surface is ended"], "slab": "The slab was cut from the bulk crystal, with 3 trilayers, of which the lowest is held. Water was split on it, at places that were sought with the learned potential PET-MAD and ranked in r²SCAN+rVV10. Its back has the same ending, which is held too. Here its cell has 13 H, 78 O, 36 Hf and Br in all, on 1.31 nm², which makes 0.76 of the added species per nm². A terminal OH can lean over to bridge two Hf at almost no change of energy, so an adsorbate can move it. On the like face of ZrO₂ every OH is bridging.", "definition": "A binding energy is the energy that takes one electron out of that atom's core shell, with the other electrons relaxed and the nuclei held, as in the main line of an X-ray photoelectron spectrum (XPS). It counts from the clean face's vacuum level, with the substrate's own lines held where they are on the clean face, as spectra are aligned in practice. A measured spectrum counts from the sample's Fermi level, and so lies several eV lower, so it's the distances between the lines here, the substrate's included, that compare with one. A shift is this line less the other, so that a positive one is a higher binding energy. Its initial-state part is the change in the depth of the shell's Kohn–Sham level without a hole, and its final-state part is the rest, which is negative where the hole is better screened. Satellites, multiplets and vibrations are left out.", "method": "Plane-wave PAW DFT in VASP 6.6.1, in r²SCAN, HSE06 and PBEsol, all on that one structure, with a cutoff of 450 eV, real-space projectors, Gaussian smearing of 0.05 eV, the Γ point, and the Coulomb kernel cut off across the vacuum. The PAW files are H, O, Hf_sv_GW and Br_GW. Each energy is the difference of two self-consistent total energies, with and without the hole (ΔSCF). The hole is spherical and has no spin, and the rest of the core is frozen. The runs have no spin. The electron leaves the slab. Our own classical correction turns the thin slab, with a hole in every cell, into a thick solid with one hole. It treats the hole as a charge in a layered dielectric (after Komsa and Pasquarello, Phys. Rev. Lett. 110, 095505, 2013), whose permittivity is the slab's own answer to a field in r²SCAN. With a hole the bands' fillings are held, with few or no empty bands, so VASP's warnings of too few bands and of their order are expected. The energy is minimised until a step gains under 3 meV, or for at most 16 steps (twice, if those still gain over 30), in PBEsol from the ground state's orbitals, and then in each other functional from the last one's. That aims at the state which grows out of the ground state, though where the hole pulls an empty level down, electrons can drift into it. Charges are Bader's, from critic2, and count the hole's own. They're only a rough guide to a shift, since a hole makes its atom's basin swell, and the border between two atoms of one element moves easily. So a species' gain of Bader electrons overstates what the hole draws from the slab, most of all where its atom is bonded to the surface. A bond here is a distance within about 0.4 Å of the sum of two covalent radii.", "scale": "The calculation gives only differences, so each functional is made to match one measured line of each element, which no shift depends on: Br 3d5/2 at 77.36 eV in HBr gas (as given by Beach, 1985); Hf 4f7/2 at 14.2 eV from the Fermi level in hafnium (as given by the X-Ray Data Booklet), with HSE06 made to match r²SCAN on HfCl4 gas instead; O 1s at 539.9 eV in H2O gas (as given by Ozaki et al., 2016). ", "known_errors": "Our lab check was on OH, water and small molecules on oxides, half of them on TiO₂. r²SCAN missed 14 measured shifts between two lines of one element in one sample by 0.30 eV on average, or 11% of their mean size (HSE06 by 0.31 eV and PBEsol by 0.29 eV), and by 1.1 at most, and had the right sign in 14 of the 14 of 0.2 eV or more. It missed 4 distances between lines of unlike elements by 0.34 eV on average, or 0.16% (HSE06 by 0.26 eV and PBEsol by 0.53 eV), and by 0.5 at most. That met our own marks. It had no case like this one, with such a species on this sort of substrate, so these values' errors may be larger. A transition metal's own line in a compound is less sure: r²SCAN missed 6 measured shifts of Ti, Cr, Fe and Co between gases by 0.45 eV on average, or 18% (HSE06 by 0.30 eV). The scale of Hf is set in a metallic crystal, and carries over to other materials less well. On such scales r²SCAN's binding energies of gases were off from measurements by -0.1 to +0.1 eV for Sn, -1.2 to -0.3 eV for Ti, -1.1 to -0.3 eV for Cr, +0.3 to +0.4 eV for Fe and +0.2 to +0.9 eV for Co (at most 0.3%), and no other element was tested. A distance between such a line and another element's has that error too, and shifts between like compounds should be surer. On the molecules by which we chose the PAW files, r²SCAN's shifts differed on average from those of all-electron PySCF, whose whole core relaxes, by 0.08 eV for Br (3%; 4 molecules; 0.01 eV in the final-state part alone), 0.04 eV for Hf (2%; 3 molecules; 0.25 eV in the final-state part alone) and 0.03 eV for O (2%; 8 molecules; 0.05 eV in the final-state part alone). In tests on a few insulators and semiconductors, a line moved by 0.03 eV on average and 0.16 at most with the holes twice as far apart, at the same coverage (21 holes, in PBEsol); by 0.03 eV on average and 0.10 at most with a thicker slab (9 holes, in PBEsol); by 0.01 eV on average and 0.08 at most with a finer k-mesh (15 holes, in PBEsol); by 0.03 eV on average and 0.13 at most with a cutoff of 600 eV and exact projectors (9 holes, in r²SCAN). Between our thin slabs of one compound, the distance of the substrate's own lines from each other varies by up to about 0.4 eV (0.7 in SrTiO₃). No shift of a surface species from a free molecule was checked against measurements, and such a one also has the error of the face's vacuum level. The lines are for this coverage, and include the field of the species in the other cells. In three PBEsol tests outside metals, a quarter of the coverage moved a line by 0.14 to 0.37 eV, or 14 to 27% of the species' change to the vacuum level. A line also depends on its structure: bonds 0.02 Å shorter moved one molecule's Hf 4f by 0.22 eV.", "substrate": {"about": "Its own lines are of a hole on one atom near the clean slab's middle, which is only 5 Å under its outermost atoms, moved by their initial-state shifts to the mean of that element's atoms there.", "binding_energy_eV": {"Hf 4f7/2": {"r²SCAN": 21.33, "HSE06": 21.31, "PBEsol": 20.97}, "O 1s": {"r²SCAN": 535.2, "HSE06": 535.2, "PBEsol": 535.35}}, "standard_deviation_of_those_atoms'_levels_in_r²SCAN_eV": {"Hf": 0.05, "O": 0.21}, "electronic_permittivity_in_the_slab's_middle_in_r²SCAN": 4.5, "change_of_the_vacuum_level_from_the_clean_face's_in_r²SCAN_eV": 0.14}, "lines": [{"line": "Br 3d5/2", "atom": "Br1", "which_is": "Br in HBr, bonded to H, and to Hf of the surface", "atoms_like_it_with_itself": 1, "bond_lengths_ang": {"H": [1.5], "surface Hf": [3.2]}, "hydrogen_bonds": ["donated to O, 1.67 Å from the H"], "height_over_the_clean_face's_outermost_heavy_atom_ang": 1.1, "binding_energy_eV": {"r²SCAN": 75.03, "HSE06": 75.06, "PBEsol": 74.98}, "shifts": [{"from": "free HBr's Br bonded to H", "eV": {"r²SCAN": -2.33, "HSE06": -2.29, "PBEsol": -2.38}, "initial-state_part_in_r²SCAN_eV": -0.36, "final-state_part_in_r²SCAN_eV": -1.97}], "in_r²SCAN": {"bader_charge_without_and_with_the_hole_e": [-0.35, 0.26], "species'_gain_of_bader_electrons_with_the_hole": 0.21, "correction_for_the_hole's_images_already_included_eV": 2.63}}, {"line": "Hf 4f7/2", "atom": "Hf2", "which_is": "surface Hf bonded to 6 O, and to Br of the species", "atoms_like_it_with_itself": 1, "bond_lengths_ang": {"O": [2.0, 2.11, 2.12, 2.13, 2.16, 2.25], "species Br": [3.2]}, "height_over_the_clean_face's_outermost_heavy_atom_ang": -1.9, "binding_energy_eV": {"r²SCAN": 21.53, "HSE06": 21.53, "PBEsol": 21.16}, "shifts": [{"from": "the substrate's own line", "eV": {"r²SCAN": 0.2, "HSE06": 0.22, "PBEsol": 0.19}, "initial-state_part_in_r²SCAN_eV": 0.16, "final-state_part_in_r²SCAN_eV": 0.04}], "in_r²SCAN": {"bader_charge_without_and_with_the_hole_e": [2.63, 2.75], "correction_for_the_hole's_images_already_included_eV": 2.26}}], "agreement_of_the_functionals": {"shifts_whose_sign_they_agree_on": 2, "shifts_whose_sign_they_disagree_on": 0, "their_mean_span": "0.06 eV, or 5% of the shifts' mean size"}, "clean_face's_top_atoms'_binding_energies_in_r²SCAN_eV": ["Hf bonded to 7 O, 1.9 Å deep: 21.28", "Hf bonded to 7 O, 2.2 Å deep: 21.59", "Hf bonded to 6 O, 1.9 Å deep: 21.52"], "structure": {"about": "In Å, with z along the outward normal. The atoms with lines are numbered, and the rest of the species and the slab's nearest atoms follow.", "cell_ang": [[11.87, 0.0, 0.0], [-4.945, 11.033, 0.0], [0.0, 0.0, 22.0]], "atoms": ["Br1 0.00 0.00 0.00", "Hf2 -0.80 -0.78 -3.00", "H 0.67 1.13 -0.73", "O 1.31 2.32 -1.71", "O -0.75 -1.00 -4.99", "O 1.23 -0.21 -2.94", "O -2.04 -2.35 -2.28", "O 0.31 -2.60 -3.10", "O -1.23 1.29 -2.56", "O -2.87 -0.35 -3.76", "H 1.84 3.07 -1.30", "H -2.74 0.93 -0.60", "Hf -0.31 3.17 -2.87", "Hf 2.47 1.35 -3.39", "Hf 2.30 -2.07 -3.07", "Hf -2.52 -0.20 -5.86", "Hf -3.82 -2.32 -3.34", "Hf -0.95 -4.20 -2.81", "Hf -3.31 1.62 -3.06", "O 2.04 -2.68 -1.15"]}, "run_times": ["the ground state of a slab in VASP, in PBEsol and then r²SCAN and then HSE06, with its answer to a field (128 atoms): 3,728 s on 16 vCPUs (Intel Xeon).", "a core hole of a slab in VASP, in PBEsol and then r²SCAN and then HSE06, 2 runs (128 atoms): 1,283 to 3,176 s each on 16 vCPUs (AMD EPYC)."]}